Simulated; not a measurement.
{"formula": "AgNiF6", "space_group": "P2_1/c", "property": "altermagnetism and spin splitting", "method": {"name": "r²SCAN+U (U = 2.4 eV on Ni)", "program": "dft", "known_error": "Its classing of a given order agreed with a second analysis for all 137 antiferromagnets in our tests, and r²SCAN overstated the largest splitting by 40% in the one metal that we set against photoemission (Yang et al., arXiv:2405.12575)."}, "notes": ["These values belong to the calculated collinear order, which may well not be the real one, and another order would have others.", "In the calculated order, spins are parallel out to 3.63 Å, and opposed in all of the Ag–Ni pairs at 3.77 Å and in none of the Ag–Ag pairs at 4.96 Å. The real crystal's pattern can be another.", "The remaining notes are on the crystal's structure and ground state.", "r²SCAN+U can choose the wrong magnetic order, or give one to a crystal that really has none."], "caution": "The crystal's structure or ground state is in some doubt; see the notes after the results.", "values": {"is_altermagnet": true, "largest_spin_moment_within_a_sphere_μB": 1.05, "wave_type": "d", "mean_splitting_in_the_top_1_eV_of_filled_states_eV": 0.009, "mean_splitting_in_the_bottom_1_eV_of_empty_states_eV": 0.004, "largest_splitting_in_those_filled_states_eV": 0.048, "is_clearly_below_other_sorts_of_order": false, "best_other_order_less_best_altermagnet_meV_per_magnetic_atom": null}, "structure": {"cell": {"a": 4.963, "b": 5.297, "c": 9.157, "beta": 124.58}, "sites": [["Ag", "2a", 0, 0, 0], ["Ni", "2d", 0.5, 0, 0.5], ["F", "4e", 0.1233, 0.1669, 0.433], ["F", "4e", 0.2788, 0.7, 0.436], ["F", "4e", 0.3862, 0.0362, 0.2601]], "relaxed_in": "r²SCAN+U (U = 2.4 eV on Ni)", "starting_structure": "a calculated one from the Alexandria database"}, "ground_state": {"method": "r²SCAN+U", "program": "dft", "energy_above_hull_meV_per_atom": 34, "magnetic_order": "antiferromagnetic"}, "notes_on_the_results": {"notes": ["It is an altermagnet, of d-wave type. No translation or inversion takes one spin's atoms to the other's, but a twofold screw rotation does. So the two spins' bands are split, with a sign that changes across two surfaces through Γ. Of the orders that were searched, the best that isn't an altermagnet came out no higher than it. That compares the best order of each sort on the structure and k-points of the search's rougher runs, and so leaves out what each gains by relaxing. An order that alternates from cell to cell is no altermagnet. For each of the 7 distinct ways to double the cell, the one that is most like this order was also run, with no atom moved from this order's own relaxed structure. The lowest of those, which alternates across the (001) planes, lies 36 meV per Ag or Ni atom higher.", "The splittings leave out spin–orbit coupling, and are between each band and the same band of the other spin at its k-point. A mean splitting is over a mesh of 1,009 k-points that is skewed to keep off the planes where symmetry allows no splitting. The largest splitting found in the top 1 eV of the filled states is 0.048 eV, between −0.39 and −0.34 eV from the valence top, at a point near k = (0.28, 0.27, −0.62). Bands are paired in order of energy, which understates a splitting where they cross. Here k is in the reciprocal axes of the conventional cell.", "The remaining notes are on the crystal's structure and ground state.", "Another structure of this formula, one built by analogy with a form of AgPdF₆, in space group P-1, lies 8 meV per atom below the crystal.", "Against the structure on which the magnetic orders were first compared, the lowest one's relaxation strains the crystal by up to 2.4% and shifts atoms by up to 0.08 Å.", "The crystal has moments on Ag, which has no U, and in our tests on such compounds the gap in r²SCAN+U was typically a third of HSE06's."]}, "run_times": {"this_property": ["r²SCAN+U single point with band energies (16 atoms, 200 k-points, bands at 504 k-points, spin-polarised): 31 s on 16 vCPUs (AMD EPYC).", "r²SCAN+U single point, 8 runs (spin-polarised): from 18 s (16 atoms, 96 k-points) to 90 s (32 atoms, 48 k-points) on 16 vCPUs (Intel Xeon), summing to 6.5 min.", "Together these used 1.9 vCPU-hours."]}}